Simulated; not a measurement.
{"formula": "ScInO3", "space_group": "Pnma", "property": "orbital make-up of the electronic states", "method": {"name": "r²SCAN, with Löwdin's projections of the states", "program": "our DFT code", "known_error": "In our tests on 61 crystals, our DFT code and VASP agreed within 0.05 eV on a centre and 1 point on a share nine times in ten, but another choice of orbitals often changes a share by 10 to 60% of itself, and typically moves a centre by 0.1 eV, or by 0.3 for an early metal's d and 0.7 for a metal's p."}, "notes": ["Our DFT code projects the states on free atoms' orbitals, made orthogonal by Löwdin's method, and our own script averages over energy, so counts and shares are approximate.", "A shell's centre is the mean energy of the middle 80% of its filled states, over all its element's atoms, and its marks are the means around their 10% and 90% points. Its count includes its share of the bonds, so a formally empty shell has one too.", "What a shell has below the lowest energy that is counted, as in the 2s bands of N, O and F, is left out, so its count can be short.", "Energies are from the valence-band top, and states are counted down to −12 eV, or −17 for In 5s. A shell may have gaps between its marks, so its centre is a mean and needn't be a level. Weight in a distant band can pull a mark far out, and the centre too.", "The shares of the highest filled and the lowest empty state are means over any states that are degenerate with them. Those within 0.3 eV can differ, since a flatter band nearby can outweigh that state.", "The d shell of Sc is wide enough to take in part of the neighbours' states, so its weight in the filled states can be too high.", "These states are calculated without spin–orbit coupling, which would split In 5p.", "The remaining notes are on the crystal's structure and ground state.", "The gap in r²SCAN is typically 20 to 30% too narrow, by our tests."], "caution": "Some of these results are doubtful; see the notes after them.", "values": {"filled_shells": {"Sc 3d": {"electrons_per_atom": 1.2, "centre_eV": -2.37, "lower_mark_eV": -4.4, "upper_mark_eV": -0.9}, "In 5s": {"electrons_per_atom": 0.5, "centre_eV": -4.89, "lower_mark_eV": -5.8, "upper_mark_eV": -3.0}, "In 5p": {"electrons_per_atom": 0.7, "centre_eV": -3.06, "lower_mark_eV": -4.3, "upper_mark_eV": -1.6}, "O 2p": {"electrons_per_atom": 5.0, "centre_eV": -1.93, "lower_mark_eV": -4.1, "upper_mark_eV": -0.5}}, "shares_within_0.3_eV_of_the_valence_band_top_percent": {"O 2p": 93, "Sc 3d": 1, "the rest": 5}, "shares_within_0.3_eV_of_the_conduction_band_bottom_percent": {"In 5s": 34, "O 2p": 15, "Sc 3d": 3, "In 5p": 1, "the rest": 46}, "shares_of_the_highest_filled_state_percent": {"O 2p": 92, "Sc 3d": 1, "the rest": 7}, "shares_of_the_lowest_empty_state_percent": {"In 5s": 35, "O 2p": 13, "Sc 3d": 1, "the rest": 51}}, "structure": {"cell": {"a": 5.539, "b": 8.197, "c": 5.263}, "sites": [["Sc", "4c", 0.0527, 0.25, 0.4791], ["In", "4a", 0, 0, 0], ["O", "4c", 0.4036, 0.25, 0.6642], ["O", "8d", 0.1839, 0.5872, 0.6797]], "relaxed_in": "r²SCAN", "starting_structure": "a guess, made by putting other elements into a known structure and scaling its cell"}, "ground_state": {"method": "r²SCAN", "program": "our DFT code", "energy_above_hull_meV_per_atom": 141, "magnetic_order": "none"}, "notes_on_the_results": {"notes": ["The rest of the states lies in shells that aren't named, such as most elements' outer s, or in no orbital, as between the atoms. At the conduction-band bottom it is so large that the named shells are a poor description. Most metals' empty p shells aren't projected on, so their neighbours' counts and shares take in part of that weight.", "The remaining notes are on the crystal's structure and ground state.", "Another structure of this formula, one from OQMD in space group R-3, lies 103 meV per atom below the crystal."]}, "run_times": {"this_property": ["Our DFT code, r²SCAN single point with density of states (20 atoms, 75 k-points, 770-point k-mesh for the density of states): 21 s on 16 vCPUs (AMD EPYC)."]}}